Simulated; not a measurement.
{"formula": "RhSbSe3", "space_group": "Pnma", "property": "band gap under pressure", "method": {"name": "r²SCAN, from cells of slightly less and more volume with the shape and atoms relaxed, at 0 K", "program": "dft", "known_error": "In our tests of r²SCAN on nine mostly stiff crystals without moments, the gap's dE/d ln V was on average 1.0 eV from the measured one and its dE/dP 7 meV per GPa, though a soft crystal's error per GPa can be many times that."}, "notes": ["The slopes leave out spin–orbit coupling, which can change them."], "caution": "The crystal's structure or ground state is in some doubt; see the notes after the results.", "structure": {"cell": {"a": 9.211, "b": 3.828, "c": 13.118}, "sites": [["Rh", "4c", 0.1635, 0.25, 0.047], ["Sb", "4c", 0.013, 0.25, 0.666], ["Se", "4c", 0.1752, 0.25, 0.4911], ["Se", "4c", 0.2963, 0.25, 0.2111], ["Se", "4c", 0.4948, 0.25, 0.602]], "relaxed_in": "r²SCAN", "starting_structure": "a calculated one from the Alexandria database"}, "values": {"gap_slope_with_pressure_meV_per_GPa": -36.9, "gap_slope_with_log_volume_eV": 1.57, "least_direct_gap_slope_with_log_volume_eV": 1.02, "hydrostatic_bulk_modulus_GPa": 42.5}, "ground_state": {"method": "r²SCAN", "program": "dft", "energy_above_hull_meV_per_atom": 24, "band_gap_eV": 0.63, "band_gap_with_spin_orbit_eV": 0.6, "magnetic_order": "none"}, "notes_on_the_results": {"notes": ["With 2% less and more volume (steps of 0.02 in ln V), and the shape and atoms relaxed, the pressure changes by +0.92 and −0.78 GPa, which is a bulk modulus of 42.5 GPa. Each 1% of volume changes a by 0.51%, b by 0.11% and c by 0.38%.", "The r²SCAN gap changes by −32 meV when squeezed and by +31 meV when stretched, so dE/d ln V is 1.57 eV and dE/dP is −36.9 meV per GPa.", "The least direct gap changes by −23 meV when squeezed and by +18 meV when stretched, so its dE/d ln V is 1.02 eV and its dE/dP is −24.0 meV per GPa.", "The remaining notes are on the crystal's structure and ground state.", "Without spin–orbit coupling, a narrow gap in r²SCAN of a compound of Sb, Te, Hg or Tl can be too wide as well as too narrow."]}, "run_times": {"this_property": ["r²SCAN relaxation in a fixed cell, 6 runs (20 atoms, 84 k-points): from 31 s (4 steps) to 59 s (5 steps) on 16 vCPUs (Intel Xeon), summing to 4.4 min.", "r²SCAN single point with band energies, 3 runs (20 atoms, 48 k-points, bands at 28 k-points): 15 to 19 s each on 16 vCPUs (Intel Xeon), summing to 49 s.", "Together these used 83 vCPU-minutes."]}}